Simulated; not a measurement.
{"material": "Li2RhAl", "structure_type": "space group F-43m", "space_group": "F-43m (216)", "method": "Plane-wave PAW DFT, on a perfect, fully ordered crystal. r²SCAN, PBEsol and RPBE each relaxed it at 0 K within its space group, and searched its primitive cell for a lower electronic or magnetic state. Each keeps its own lattice. The main method is r²SCAN, whose lattice and moments any further method takes, with no such search. Spin–orbit coupling is left out unless it's named. The linearised Boltzmann equation was solved with harmonic phonons and their couplings from density-functional perturbation theory. It leaves out thermal expansion, anharmonicity, defects, and scattering by other electrons or by spins. A mean resistivity is that of the mean conductivity. A mean free path is the Fermi surface's ρλ over the resistivity, unless it's weighted by the current.", "lab_check": "This method missed its lab check. At room temperature the main method differed from the measured phonon-limited resistivities of 10 compounds by a factor of 1.6 on average (7 too low). Studies of one compound can differ by 70%. It differed from 16 less certain values, most of which include defects' resistance, by a factor of 1.9 on average (15 too low).", "conventional_cell_by_method": {"r²SCAN": {"a_A": 5.9607}, "PBEsol": {"a_A": 5.9366}, "RPBE": {"a_A": 6.0567}}, "primitive_cell_in_r²SCAN": {"vectors_A": [[0.0, 2.9803, 2.9803], [2.9803, 0.0, 2.9803], [2.9803, 2.9803, 0.0]], "fractional_sites": [["Li", 0.0, 0.0, 0.0], ["Li", 0.25, 0.25, 0.25], ["Rh", 0.5, 0.5, 0.5], ["Al", 0.75, 0.75, 0.75]]}, "by_method": {"r²SCAN": {"resistivity_uohm_cm": {"295 K": 7.36, "373 K": 9.64, "673 K": 18.3}, "at_295_K": {"mean_free_path_nm": 13.0, "current_weighted_mean_free_path_nm": 13.6}, "on_the_0_K_Fermi_surface": {"electron_phonon_coupling": 0.295, "transport_coupling": 0.312, "log_mean_phonon_meV": 19.8, "squared_plasma_energy_eV2": 45.1}}, "PBEsol": {"resistivity_uohm_cm": {"295 K": 7.03, "373 K": 9.23, "673 K": 17.5}, "at_295_K": {"mean_free_path_nm": 13.5, "current_weighted_mean_free_path_nm": 14.0}, "on_the_0_K_Fermi_surface": {"electron_phonon_coupling": 0.273, "transport_coupling": 0.287, "log_mean_phonon_meV": 19.8, "squared_plasma_energy_eV2": 43.2}}, "RPBE": {"resistivity_uohm_cm": {"295 K": 7.61, "373 K": 9.98, "673 K": 18.9}, "at_295_K": {"mean_free_path_nm": 13.1, "current_weighted_mean_free_path_nm": 13.6}, "on_the_0_K_Fermi_surface": {"electron_phonon_coupling": 0.274, "transport_coupling": 0.284, "log_mean_phonon_meV": 19.1, "squared_plasma_energy_eV2": 40.0}}, "r²SCAN with spin–orbit coupling": {"resistivity_uohm_cm": {"295 K": 7.53, "373 K": 9.89, "673 K": 18.7}, "at_295_K": {"mean_free_path_nm": 12.8, "current_weighted_mean_free_path_nm": 13.3}, "on_the_0_K_Fermi_surface": {"electron_phonon_coupling": 0.297, "transport_coupling": 0.314, "log_mean_phonon_meV": 19.8, "squared_plasma_energy_eV2": 44.4}}}, "mean_resistivity_at_295_K": {"range_across_methods_as_percent_of_their_mean": 7.8, "over_copper's_in_the_same_functional": {"r²SCAN": 4.44, "PBEsol": 4.34, "RPBE": 4.08, "r²SCAN with spin–orbit coupling": 4.54}}, "convergence_in_r²SCAN_at_295_K": {"meshes": {"electrons": [16, 16, 16], "phonons": [4, 4, 4], "scattering": [16, 16, 16]}, "compared_with": "only a scattering mesh of half the divisions", "largest_change_of_the_resistivity_along_an_axis_percent": 0.2}, "run_times": ["r²SCAN relaxation of the crystal, with a search for lower electronic states, in the DFT code (4 atoms): 18 s on 32 vCPUs (AMD EPYC).", "PBEsol relaxation of the crystal, with a search for lower electronic states, in the DFT code (4 atoms): 30 s on 32 vCPUs (Intel Xeon).", "RPBE relaxation of the crystal, with a search for lower electronic states, in the DFT code (4 atoms): 14 s on 32 vCPUs (AMD EPYC).", "r²SCAN phonons and phonon-limited resistivity, in the DFT code, 2 runs (4 atoms): 206 to 302 s each on 32 vCPUs (AMD EPYC, Intel Xeon).", "PBEsol phonons and phonon-limited resistivity, in the DFT code, 2 runs (4 atoms): 118 to 288 s each on 32 vCPUs (AMD EPYC, Intel Xeon).", "RPBE phonons and phonon-limited resistivity, in the DFT code, 2 runs (4 atoms): 227 to 333 s each on 32 vCPUs (AMD EPYC 9755, Intel Xeon).", "r²SCAN with spin–orbit coupling phonons and phonon-limited resistivity, in the DFT code, 2 runs (4 atoms): 686 to 1,137 s each on 32 vCPUs (AMD EPYC)."]}